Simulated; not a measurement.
{"formula": "RbLi2SbI6", "space_group": "R-3", "property": "band gap", "method": {"name": "HSE06, without phonons or spin–orbit coupling, but for the values that name the coupling", "program": "dft", "known_error": "In our tests on 31 oxides and halides of Zn, Cd, Ga, In, Ge, Sn or Sb, HSE06's gap was nearly always narrower than the measured one, by 0.55 eV on average."}, "notes": ["HSE06's band edges were sought on its k-mesh, at points where the ground state's bands lie at or near their edges, and where its own levels pointed to a narrower gap. So a place that symmetry doesn't fix is usually taken from those bands, and is only rough.", "The change that spin–orbit coupling makes to the gap is from HSE06 made self-consistent with it.", "Coordinates of k are in the reciprocal axes of the conventional cell."], "values": {"band_gap_eV": 3.28, "gap_type": "indirect", "valence_top_at": "near k = (0.19, 0.07, 0.53)", "conduction_bottom_at": "zone-boundary point k = (0, 0, 1.5)", "least_direct_gap_eV": 3.36, "least_direct_gap_at": "near k = (0.24, 0.02, 0.95)", "band_gap_with_spin_orbit_eV": 2.95, "least_direct_gap_with_spin_orbit_eV": 3.05}, "structure": {"cell": {"a": 7.439, "c": 25.842}, "sites": [["Rb", "3a", 0, 0, 0], ["Li", "6c", 0, 0, 0.1669], ["Sb", "3b", 0, 0, 0.5], ["I", "18f", -0.002, 0.3252, 0.7673]], "relaxed_in": "r²SCAN+rVV10", "starting_structure": "a calculated one from the Alexandria database"}, "ground_state": {"method": "r²SCAN+rVV10", "program": "dft", "energy_above_hull_meV_per_atom": 33, "band_gap_eV": 2.9, "band_gap_with_spin_orbit_eV": 2.57, "magnetic_order": "none"}, "run_times": {"this_property": ["HSE06 single point with band energies, 2 runs (10 atoms): 18 s (16 k-points, bands at 3 k-points) and 42 s (25 k-points, bands at 5 k-points) on 16 vCPUs (Intel Xeon).", "HSE06+SOC single point with band energies (10 atoms, 16 k-points, bands at 3 k-points): 97 s on 32 vCPUs (Intel Xeon).", "Together these used 68 vCPU-minutes."]}}